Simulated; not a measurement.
{"material": "GaN with Zn on 37.5% of the cation sites and W on 12.5% of the cation sites, stress-free", "series": ["GaN with 3n Zn on cation sites and n W on cation sites, in a cell of 48 formula units, stress-free: the number n changes"], "method": "Plane-wave PAW DFT in our DFT code, with static nuclei, in a neutral periodic cell of 48 formula units, Ga24Zn18W6N48. Structures were searched with the learned potential PET-MAD, which also proposed the steps, and relaxed on r²SCAN+rVV10's forces at the k-point (¼, ¼, ¼). Values in r²SCAN, PBEsol and LDA are each relaxed again in that functional, on its own lattice, and HSE06's are single points on the r²SCAN+rVV10 structures. Energies, gaps and charges are taken on four k-points that include Γ, after a search for lower electronic states, which also tries spin in the main method, and in the others if the gap is narrow. A gap is between the last filled and the first empty level there, a defect's included. The smooth cutoff is centred at 570 eV, or 510 eV in HSE06. The cell's size and c/a are free, and it keeps its hexagonal or cubic shape. The cations are in one fixed quasi-random arrangement. Coordinations are Hoppe's effective ones, with their weighted bond lengths. The layered structure is the wurtzite's own cell, relaxed with each column's mean buckling held at zero, so it needn't be a minimum. Rock salt and zinc blende have a quasi-random arrangement of their own. Two cells' levels are lined up by the mean electrostatic potential at their N atoms. There is no vibrational, surface or interface energy.", "known_errors": ["The checks against measurements give mean differences, for r²SCAN+rVV10 unless another method is named. Our marks were set beforehand. A value's is in brackets, and changes between compositions or stresses have to be within 50% of their size, with 80% going the right way.", "The lattice constant a, against AlScN and GaScN films: 0.8% off on 13 values (mark 1%); the changes are 31% off; 9 of 9 go the right way. This met our marks.", "The ratio c/a, against AlScN, AlBN, GaScN and ZnMgO films: 0.9% off on 20 values (mark 1.5%); the changes are 33% off; 12 of 12 go the right way. This met our marks.", "The HSE06 gap, against AlScN, AlBN, AlYN and ZnMgO films: 12% off on 13 values (mark 10%); the changes are 39% off; 7 of 8 go the right way. This missed our marks.", "The dopant's share past which rock salt is lower than wurtzite, against where it first appears in films: 33% off on 4 values (mark 25%). This missed our marks. It's 49% against 35 to 40% in AlScN, 37% against 58% in ZnMgO, and 19% against 30% in AlCrN.", "Other dopants weren't checked, nor the effects of vacancies or strain.", "VASP's r²SCAN+rVV10 differs by 1% on 7 energies (of 339 meV per formula unit on average).", "In undoped crystals, on 33 energies (of 350 meV per formula unit on average), the differences from the RPA are 3% for r²SCAN+rVV10, 5% for r²SCAN, 9% for PBEsol, 6% for LDA and 4% for HSE06.", "A doped cell's stress-free phases are searched twice, the second time harder. So a lower form may remain.", "Another quasi-random arrangement of the dopants changed 36 energies between phases by 5% on average, and 27 meV per formula unit at most."], "doubts": ["Some of these results are doubtful; see the notes after them."], "energy_over_the_wurtzite_phase_meV_per_formula_unit": {"layered hexagonal (held flat)": {"r²SCAN+rVV10": 213.7, "r²SCAN": 225.9, "PBEsol": 199.2, "LDA": 203.1, "HSE06": 215.5, "methods_agree_on_the_sign": "yes"}, "rock salt": {"r²SCAN+rVV10": 462.1, "HSE06": 498.6, "methods_agree_on_the_sign": "yes among these, but there is no value in r²SCAN, PBEsol and LDA"}, "zinc blende": {"r²SCAN+rVV10": -54.6, "r²SCAN": -51.0, "PBEsol": -51.6, "LDA": -52.1, "HSE06": -54.1, "methods_agree_on_the_sign": "yes"}}, "lowest_of_these": {"r²SCAN+rVV10": "zinc blende", "r²SCAN": "zinc blende", "PBEsol": "zinc blende", "LDA": "zinc blende", "HSE06": "zinc blende"}, "changes": {"from": "GaN, stress-free", "the layered hexagonal (held flat) phase's energy over the wurtzite phase's, in meV per formula unit": {"r²SCAN+rVV10": -276.5, "r²SCAN": -269.5, "PBEsol": -268.9, "LDA": -283.9, "HSE06": -274.2, "methods_agree_on_the_sign": "yes"}, "the rock salt phase's energy over the wurtzite phase's, in meV per formula unit": {"r²SCAN+rVV10": -429.2, "HSE06": -456.5, "methods_agree_on_the_sign": "yes among these, but there is no value in r²SCAN, PBEsol and LDA"}, "the zinc blende phase's energy over the wurtzite phase's, in meV per formula unit": {"r²SCAN+rVV10": -68.3, "r²SCAN": -65.0, "PBEsol": -63.2, "LDA": -62.9, "HSE06": -73.0, "methods_agree_on_the_sign": "yes"}, "the wurtzite phase's gap, in eV": {"r²SCAN+rVV10": -2.35, "r²SCAN": -2.24, "PBEsol": -1.89, "LDA": -2.13, "HSE06": -2.92, "methods_agree_on_the_sign": "yes"}, "the wurtzite phase's last filled and first empty levels, in eV": {"HSE06": [1.72, -1.2]}}, "phases": {"wurtzite": {"search": "PET-MAD relaxed 51 starts, of which 51 kept this phase, and r²SCAN+rVV10 refined 2.", "r²SCAN+rVV10": {"a_A": 3.245, "c_A": 5.228, "c_over_a": 1.611, "mean_u": 0.3803, "least_and_most_buckling_of_a_column_A": [0.47, 0.73], "volume_per_cation_site_A3": 23.84, "by_element": {"Ga": {"coordination": 3.7, "bond_A": 1.935, "bader_charge_e": 1.66}, "Zn": {"coordination": 3.6, "bond_A": 2.005, "bader_charge_e": 1.12}, "W": {"coordination": 3.9, "bond_A": 1.877, "bader_charge_e": 2.44}, "N": {"coordination": 3.7, "bond_A": 1.951, "bader_charge_e": -1.55}}}, "r²SCAN": {"a_A": 3.255, "c_A": 5.255}, "PBEsol": {"a_A": 3.244, "c_A": 5.239}, "LDA": {"a_A": 3.208, "c_A": 5.188}, "gap_eV": {"r²SCAN+rVV10": 0.02, "r²SCAN": 0.12, "PBEsol": 0.0, "LDA": 0.0, "HSE06": 0.34}}, "layered hexagonal (held flat)": {"r²SCAN+rVV10": {"a_A": 3.348, "c_A": 4.753, "c_over_a": 1.42, "mean_u": 0.5, "least_and_most_buckling_of_a_column_A": [0.0, 0.0], "volume_per_cation_site_A3": 23.07, "by_element": {"Ga": {"coordination": 3.7, "bond_A": 1.952, "bader_charge_e": 1.68}, "Zn": {"coordination": 3.5, "bond_A": 2.008, "bader_charge_e": 1.13}, "W": {"coordination": 4.0, "bond_A": 1.911, "bader_charge_e": 2.5}, "N": {"coordination": 3.6, "bond_A": 1.963, "bader_charge_e": -1.58}}, "moment_muB": -0.5}, "r²SCAN": {"a_A": 3.353, "c_A": 4.781}, "PBEsol": {"a_A": 3.343, "c_A": 4.77}, "LDA": {"a_A": 3.31, "c_A": 4.716}, "gap_eV": {"r²SCAN+rVV10": 0.0, "r²SCAN": 0.0, "PBEsol": 0.0, "LDA": 0.0, "HSE06": 0.45}, "last_filled_and_first_empty_levels'_shifts_from_the_wurtzite_phase_eV": {"HSE06": [-0.35, -0.24]}}, "rock salt": {"search": "PET-MAD relaxed 75 starts, of which 32 kept this phase, and r²SCAN+rVV10 refined 4.", "r²SCAN+rVV10": {"a_A": 4.349, "volume_per_cation_site_A3": 20.57, "by_element": {"Ga": {"coordination": 4.7, "bond_A": 2.037, "bader_charge_e": 1.7}, "Zn": {"coordination": 4.7, "bond_A": 2.152, "bader_charge_e": 1.17}, "W": {"coordination": 4.3, "bond_A": 1.942, "bader_charge_e": 2.56}, "N": {"coordination": 4.4, "bond_A": 2.051, "bader_charge_e": -1.61}}}, "gap_eV": {"r²SCAN+rVV10": 1.55, "HSE06": 2.31}, "last_filled_and_first_empty_levels'_shifts_from_the_wurtzite_phase_eV": {"HSE06": [-1.12, 0.84]}}, "zinc blende": {"search": "PET-MAD relaxed 51 starts, of which 51 kept this phase, and r²SCAN+rVV10 refined 2.", "r²SCAN+rVV10": {"a_A": 4.565, "volume_per_cation_site_A3": 23.78, "by_element": {"Ga": {"coordination": 3.8, "bond_A": 1.938, "bader_charge_e": 1.65}, "Zn": {"coordination": 3.6, "bond_A": 2.008, "bader_charge_e": 1.11}, "W": {"coordination": 3.9, "bond_A": 1.87, "bader_charge_e": 2.44}, "N": {"coordination": 3.7, "bond_A": 1.952, "bader_charge_e": -1.55}}}, "r²SCAN": {"a_A": 4.578}, "PBEsol": {"a_A": 4.567}, "LDA": {"a_A": 4.521}, "gap_eV": {"r²SCAN+rVV10": 0.77, "r²SCAN": 0.81, "PBEsol": 0.62, "LDA": 0.54, "HSE06": 1.42}, "last_filled_and_first_empty_levels'_shifts_from_the_wurtzite_phase_eV": {"HSE06": [-0.51, 0.57]}}}, "r²SCAN+rVV10_structure_of_the_wurtzite_phase": {"cell_A": [[9.735, 0.0, 0.0], [0.0, 11.241, 0.0], [0.0, 0.0, 10.457]], "fractional_positions": {"Ga": "0.9996 0.0027 0.0100; 0.1584 0.2479 0.0015; 0.9965 0.9999 0.4914; 0.1637 0.2433 0.4909; 0.9924 0.1665 0.7549; 0.1595 0.4215 0.7478; 0.9995 0.6804 0.2568; 0.9909 0.5051 0.4978; 0.9892 0.6654 0.7558; 0.3384 0.1634 0.2521; 0.5156 0.4127 0.2491; 0.5065 0.2480 0.4733; 0.4942 0.9138 0.2544; 0.5146 0.9120 0.7482; 0.8365 0.2558 0.0085; 0.6673 0.9993 0.4956; 0.8330 0.2517 0.4990; 0.6807 0.1589 0.7482; 0.8376 0.4145 0.7527; 0.6864 0.5102 0.0073; 0.8420 0.9100 0.2506; 0.6699 0.5048 0.4850; 0.8290 0.7471 0.4970; 0.6669 0.6768 0.7530", "Zn": "0.9853 0.1609 0.2555; 0.9902 0.5074 0.9989; 0.1522 0.7448 0.0143; 0.1654 0.9165 0.2606; 0.1609 0.7507 0.4907; 0.3310 0.9774 0.0152; 0.5079 0.2428 0.0127; 0.3363 0.9957 0.4773; 0.5120 0.7414 0.0119; 0.3312 0.6925 0.2726; 0.3444 0.5056 0.4839; 0.5010 0.7527 0.4988; 0.3342 0.6762 0.7310; 0.6725 0.1717 0.2514; 0.8241 0.4136 0.2551; 0.8351 0.7424 0.0073; 0.6609 0.6728 0.2544; 0.8274 0.9079 0.7455", "W": "0.1653 0.4160 0.2500; 0.1610 0.9181 0.7427; 0.3318 0.1685 0.7471; 0.4997 0.4162 0.7468; 0.3327 0.4962 0.9957; 0.6688 0.0000 0.9997", "N": "0.9974 0.9987 0.1884; 0.1716 0.2586 0.1859; 0.9970 0.1677 0.4511; 0.1571 0.4115 0.4307; 0.0026 0.0026 0.6945; 0.1691 0.2486 0.6911; 0.9999 0.1682 0.9387; 0.1746 0.4123 0.9339; 0.0167 0.4960 0.1936; 0.1620 0.7495 0.1958; 0.9916 0.6629 0.4401; 0.1603 0.9227 0.4607; 0.0003 0.4980 0.6869; 0.1543 0.7594 0.7037; 0.9998 0.6663 0.9329; 0.1584 0.9250 0.9205; 0.3355 0.0057 0.1952; 0.4932 0.2521 0.1948; 0.3335 0.1757 0.4424; 0.5089 0.4132 0.4364; 0.3347 0.0051 0.7067; 0.5012 0.2491 0.6977; 0.3250 0.1768 0.9194; 0.4998 0.4192 0.9284; 0.3291 0.4896 0.1784; 0.4943 0.7578 0.1917; 0.3297 0.6683 0.4582; 0.5092 0.9230 0.4356; 0.3388 0.4893 0.6981; 0.5049 0.7548 0.6969; 0.3280 0.6457 0.9421; 0.5108 0.9256 0.9358; 0.6694 0.9951 0.1761; 0.8348 0.2530 0.1850; 0.6718 0.1661 0.4468; 0.8327 0.4151 0.4498; 0.6642 0.0038 0.6849; 0.8350 0.2506 0.6916; 0.6723 0.1628 0.9364; 0.8293 0.4121 0.9346; 0.6619 0.5010 0.1841; 0.8357 0.7504 0.1945; 0.6688 0.6644 0.4468; 0.8328 0.9170 0.4394; 0.6579 0.4932 0.6933; 0.8328 0.7424 0.6845; 0.6678 0.6606 0.9324; 0.8288 0.9297 0.9417"}}, "notes_on_the_results": {"doubts": ["In r²SCAN+rVV10 the wurtzite phase has almost no gap, for which these k-points are few.", "In the layered phase our DFT code warned of no_initial_moments.", "In r²SCAN+rVV10 the layered phase has almost no gap, for which these k-points are few.", "In r²SCAN, the rock salt phase distorted past our own limit of 0.40 Å rms. It ended 0.49 Å rms from that lattice's sites.", "In PBEsol, the rock salt phase distorted past our own limit of 0.40 Å rms. It ended 0.49 Å rms from that lattice's sites.", "In LDA, the rock salt phase distorted past our own limit of 0.40 Å rms. It ended 0.49 Å rms from that lattice's sites."]}, "run_times": ["one phase's search with PET-MAD, and its r²SCAN+rVV10 relaxations in our DFT code, 6 runs (96 atoms): 148 to 1,220 s each on 8 vCPUs (AMD EPYC, AMD EPYC 9755, AMD EPYC 9845, Intel Xeon).", "one route's r²SCAN+rVV10 relaxations and elastic bands in our DFT code, with starts and steps from PET-MAD (96 atoms): 1,362 s on 8 vCPUs (AMD EPYC 9755).", "r²SCAN+rVV10 single points in our DFT code, with a search for lower electronic states and Bader charges (96 atoms): 3,768 s on 8 vCPUs (AMD EPYC 9755).", "the phases, bands and saddle relaxed again in r²SCAN, in our DFT code, with steps from PET-MAD (96 atoms): 1,791 s on 8 vCPUs (AMD EPYC 9755).", "r²SCAN single points in our DFT code, with a search for lower electronic states (96 atoms): 2,801 s on 8 vCPUs (AMD EPYC 9755).", "the phases, bands and saddle relaxed again in PBEsol, in our DFT code, with steps from PET-MAD (96 atoms): 1,650 s on 8 vCPUs (AMD EPYC 9755).", "PBEsol single points in our DFT code, with a search for lower electronic states (96 atoms): 1,680 s on 8 vCPUs (AMD EPYC 9755).", "the phases, bands and saddle relaxed again in LDA, in our DFT code, with steps from PET-MAD (96 atoms): 1,409 s on 8 vCPUs (AMD EPYC 9755).", "LDA single points in our DFT code, with a search for lower electronic states (96 atoms): 2,248 s on 8 vCPUs (AMD EPYC 9755).", "HSE06 single points in our DFT code, with a search for lower electronic states (96 atoms): 157 s on one H100."]}